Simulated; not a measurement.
{"formula": "CoNb2O6", "space_group": "Pbcn", "property": "relaxed structure and ground state", "method": {"name": "r²SCAN0", "program": "dft", "in_general": "The crystal is relaxed with density functional theory in a plane-wave PAW code, using r²SCAN0, a hybrid of r²SCAN with a quarter of exact exchange, with spin. DFT starts from a learned potential's guess (PET-MAD or PET-OMat) where that lies near the starting structure, and from the starting structure too where the guess goes far. A few collinear magnetic orders are tried wherever a moment survives, and the relaxation keeps the starting symmetry unless such an order lowers it. All this is at 0 K, for perfectly ordered crystals, without zero-point energy, spin–orbit coupling, a Hubbard U or long-range dispersion forces. Here r²SCAN relaxes each crystal first and searches its magnetic orders. r²SCAN0 then relaxes it again on a coarser k-mesh, and its energy is corrected to the usual mesh by the change that r²SCAN shows between the two. In HSE06, where we tested it, that leaves an error of about 2 meV per atom in an insulator, and up to 20 in a metal. Where both functionals give a crystal no moments and a gap of over 0.15 eV, and r²SCAN shows that the coarser mesh displaces its structure, that is corrected in the same way.", "caveats": ["The hcp Co that was compared keeps the crystal's symmetry. In our tests in HSE06, a state of its d orbitals with lower symmetry lay up to 0.11 eV per atom below that, though still above fcc Co."]}, "notes": ["The hcp Co that was compared keeps the crystal's symmetry. In our tests in HSE06, a state of its d orbitals with lower symmetry lay up to 0.11 eV per atom below that, though still above fcc Co."], "values": {"volume_Å3_per_atom": 11.2, "density_g_per_cm3": 5.61, "formation_energy_eV_per_atom": -2.745, "band_gap_eV": 4.97, "least_direct_gap_eV": 4.97, "magnetic_order": "ferromagnetic", "net_spin_moment_μB_per_formula_unit": 3.0, "largest_atomic_spin_moment_μB": 2.66}, "structure": {"cell": {"a": 14.095, "b": 5.703, "c": 5.017}, "sites": [["Co", "4c", 0, 0.1598, 0.25], ["Nb", "8d", 0.1599, 0.3186, 0.7497], ["O", "8d", 0.0793, 0.1191, 0.9062], ["O", "8d", 0.0965, 0.3952, 0.427], ["O", "8d", 0.2443, 0.3751, 0.0788]], "relaxed_in": "r²SCAN0", "starting_structure": "a measured one from the Crystallography Open Database", "before_relaxation": {"space_group": "Pbcn", "cell": {"a": 14.148, "b": 5.712, "c": 5.045}, "sites": [["Co", "4c", 0, 0.1818, 0.25], ["Nb", "8d", 0.1616, 0.3242, 0.7445], ["O", "8d", 0.0753, 0.1153, 0.8884], ["O", "8d", 0.0952, 0.3966, 0.4329], ["O", "8d", 0.2477, 0.3762, 0.0693]]}}, "measured": ["Measured at an unlisted temperature: a = 14.148 Å, b = 5.712 Å and c = 5.045 Å (Weitzel, Zeitschrift für Kristallographie 144, 238, 1976; COD 8103680). The relaxed volume is 1.1% smaller. In the measured cell, the relaxed fractional coordinates put every atom within 0.13 Å of its measured place."], "notes_on_the_results": {"notes": ["Relaxed CoNb₂O₆: space group Pbcn, 36 atoms in the primitive cell, 11.20 Å³ per atom, 5.61 g/cm³", "Neighbours: Co has 6 O (2 at 2.07, 2 at 2.10 and 2 at 2.11 Å) [CoO₆ octahedron, angles 81 to 101°]. Nb has 6 O at 1.79 to 2.28 Å [NbO₆ octahedron, uneven bonds, angles 75 to 106°]. O1 has 1 Nb at 1.79 Å and 2 Co at 2.07 and 2.10 Å. O2 has 2 Nb at 1.90 and 2.06 Å and 1 Co at 2.11 Å. O3 has 3 Nb (1 at 1.94, 1 at 2.06 and 1 at 2.28 Å). The shortest Co–Co distance is 3.10 Å, Nb–Nb 3.25 Å and Co–Nb 3.49 Å.", "Formation energy: −2.745 eV per atom, from hcp Co (space group P6_3/mmc, antiferromagnetic in the lowest state that our search found in r²SCAN0, unlike the real metal), bcc Nb (space group Im-3m) and O₂ molecules.", "Magnetism: undecided, since r²SCAN0 can't rank its best parallel and opposed orders. The results here are for the one that is ferromagnetic, with a net moment of 3.00 μB per formula unit (μ₀M = 0.347 T). The moments within atomic spheres, whose radii are about 0.4 of each atom's shortest bond and so grow with it, are Co 2.66, O1 0.04 μB. r²SCAN searched the magnetic orders from 12 collinear starts, and its best with opposed spins was then relaxed in r²SCAN0, as were parallel spins. In r²SCAN0 it lies 0.1 meV per Co below them, which is too little to rank them. In r²SCAN itself, the best order with opposed spins lies 0.6 meV per Co below parallel spins.", "r²SCAN had relaxed the crystal to 11.29 Å³ per atom.", "Band gap (r²SCAN0): 4.97 eV, direct, at Γ. Both edges belong to the minority spin. On this structure r²SCAN's gap is 1.52 eV, and direct."]}, "run_times": {"this_calculation": ["The learned potential PET-OMat, first guess at the structure, which DFT may not use (36 atoms): 11 s on 4 vCPUs (Intel Xeon).", "r²SCAN single point, 10 runs: from 10 s (36 atoms, 18 k-points, light settings) to 89 s (72 atoms, 3 k-points, spin-polarised) on 4 vCPUs, summing to 6.0 min.", "r²SCAN single point, 14 runs (spin-polarised): from 8 s (36 atoms, 18 k-points, light settings) to 78 s (72 atoms, 48 k-points) on 16 vCPUs, summing to 8.7 min.", "r²SCAN relaxation (36 atoms, 24 k-points, spin-polarised, 6 steps): 25 s on 16 vCPUs (Intel Xeon).", "r²SCAN0 single point, 2 runs (36 atoms, spin-polarised): 92 s (18 k-points) and 2.0 min (6 k-points) on 16 vCPUs.", "r²SCAN0 single point (72 atoms, 3 k-points, spin-polarised): 38 s on 32 vCPUs (AMD EPYC).", "PBEsol+U single point, 2 runs (36 atoms, 9 k-points, spin-polarised): 13 to 22 s each on 4 vCPUs.", "PBEsol+U single point, 2 runs (72 atoms, 9 k-points, spin-polarised): 10 to 38 s each on 16 vCPUs.", "PBEsol+U search for the lowest filling of the orbitals (36 atoms, 9 k-points, spin-polarised, light settings): 3.6 min on 4 vCPUs (AMD EPYC).", "PBEsol+U search for the lowest filling of the orbitals (72 atoms, 9 k-points, spin-polarised, light settings): 5.2 min on 16 vCPUs (Intel Xeon).", "r²SCAN0 single point (36 atoms, 6 k-points, spin-polarised): 5.9 min on 16 vCPUs (Intel Xeon).", "r²SCAN0 single point (72 atoms, 3 k-points, spin-polarised): 4.9 min on 32 vCPUs (AMD EPYC).", "r²SCAN0 relaxation (72 atoms, 3 k-points, spin-polarised, 8 steps): 9.0 min on 32 vCPUs (Intel Xeon).", "r²SCAN0 relaxation (36 atoms, 6 k-points, spin-polarised, 6 steps): 5.4 min on 16 vCPUs (Intel Xeon).", "r²SCAN single point with band energies, 2 runs (36 atoms, 100 k-points, spin-polarised): 41 s (bands at 4 k-points) and 60 s (bands at 48 k-points) on 16 vCPUs.", "Together these used 17 vCPU-hours."]}}